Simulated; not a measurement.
{"formula": "Y2ZnPtO6", "space_group": "P2_1/c", "property": "Seebeck coefficient against doping and temperature", "of": {"carriers": "holes"}, "method": {"name": "Boltzmann equation at a constant relaxation time, on HSE06's bands with spin–orbit coupling, as our own script fitted them to its levels and r²SCAN's", "program": "The DFT code and BoltzTraP2 26.3.1", "known_error": "In our only tests with gaps over 1 eV in r²SCAN, on three oxides and TiCoSb, whose gaps reach 2.2 eV, it fell short of all 14 measured coefficients, typically by a third."}, "notes": ["BoltzTraP2 interpolated the bands from 153 k-points that symmetry leaves distinct, and misses further points near the edges by about 1 meV.", "Each mass is that of one parabolic band with as many holes and the same conductivity or Seebeck coefficient.", "The values without an axis are for grains of all orientations side by side. In so low a symmetry the axes are the conductivity's principal ones, which are found anew at each doping and temperature.", "While one sign of carrier conducts, the coefficient depends on how the relaxation time changes with energy, and not on its length. The second set of values has scattering in proportion to the density of states, which in doped crystals missed measurements by more, nearly always falling short, and sometimes had the wrong sign.", "The highest power factor is sought among the dopings of 10¹⁷ to 10²¹ per cm³ that give the coefficient the carriers' own sign, and leave the Fermi level within 0.5 eV of the gap.", "Doping only moves the Fermi level in the static crystal's bands, which is crude at 10²¹ per cm³. Phonon drag and polarons are left out, and whether the crystal can be so doped or so heated isn't calculated.", "The remaining notes are on the crystal's structure and ground state.", "The gap of an oxide of Zn, Cd, In or tetravalent Sn in r²SCAN is often half the real one."], "structure": {"cell": {"a": 5.311, "b": 5.719, "c": 9.277, "beta": 124.66}, "sites": [["Y", "4e", 0.273, 0.0772, 0.7495], ["Zn", "2a", 0, 0, 0], ["Pt", "2d", 0.5, 0, 0.5], ["O", "4e", 0.1281, 0.0485, 0.2529], ["O", "4e", 0.2481, 0.6895, 0.0599], ["O", "4e", 0.3823, 0.1968, 0.0618]], "relaxed_in": "r²SCAN", "starting_structure": "a guess, made by putting other elements into another crystal's structure, and relaxing or resizing it with learned potentials"}, "values": {"net_doping_per_cm3": [1e+18, 1e+19, 1e+20, 1e+21], "seebeck_coefficient_microvolt_per_K": {"300 K": [608, 411, 226, 84], "600 K": [712, 513, 318, 135], "900 K": [757, 559, 361, 168]}, "seebeck_coefficient_with_scattering_by_density_of_states_microvolt_per_K": {"300 K": [523, 327, 144, 24], "600 K": [630, 432, 237, 65], "900 K": [690, 492, 295, 106]}, "seebeck_coefficient_by_axis_microvolt_per_K": {"best conducting": {"300 K": [603, 406, 221, 78], "600 K": [703, 505, 309, 148], "900 K": [768, 570, 372, 177]}, "second": {"300 K": [602, 405, 220, 96], "600 K": [723, 525, 330, 126], "900 K": [749, 551, 353, 160]}, "third": {"300 K": [621, 424, 239, 78], "600 K": [708, 510, 313, 130], "900 K": [754, 555, 358, 165]}}, "conductivity_over_relaxation_time_1e18_per_ohm_m_s": {"300 K": [0.013, 0.13, 1.2, 10], "600 K": [0.0092, 0.092, 0.9, 7.3], "900 K": [0.0063, 0.063, 0.62, 5.2]}, "conductivity_over_relaxation_time_by_axis_1e18_per_ohm_m_s": {"best conducting": {"300 K": [0.014, 0.14, 1.4, 11], "600 K": [0.0098, 0.098, 0.95, 8.0], "900 K": [0.0068, 0.068, 0.67, 5.9]}, "second": {"300 K": [0.013, 0.13, 1.2, 11], "600 K": [0.0094, 0.094, 0.92, 7.4], "900 K": [0.0065, 0.064, 0.63, 5.2]}, "third": {"300 K": [0.011, 0.11, 1.1, 8.9], "600 K": [0.0085, 0.085, 0.83, 6.4], "900 K": [0.0057, 0.057, 0.56, 4.6]}}, "fermi_level_below_the_valence_band_top_eV": {"300 K": [-0.11, -0.05, 0.01, 0.12], "600 K": [-0.3, -0.18, -0.06, 0.08], "900 K": [-0.52, -0.34, -0.16, 0.03]}, "conductivity_mass_in_electron_masses": {"300 K": [2.2, 2.2, 2.3, 2.8], "600 K": [3.0, 3.1, 3.1, 3.9], "900 K": [4.5, 4.5, 4.6, 5.4]}, "seebeck_mass_in_electron_masses": {"300 K": [2.4, 2.4, 2.6, 2.9], "600 K": [2.7, 2.7, 2.7, 2.6], "900 K": [2.6, 2.6, 2.6, 2.4]}, "highest_power_factor_over_relaxation_time_1e10_W_per_m_K2_s": {"300 K": 8.5, "600 K": 14, "900 K": 15}, "doping_at_that_power_factor_per_cm3": {"300 K": 4e+20, "600 K": 6e+20, "900 K": 8e+20}, "seebeck_coefficient_at_that_power_factor_microvolt_per_K": {"300 K": 130, "600 K": 176, "900 K": 190}, "gap_of_these_bands_eV": 3.49}, "ground_state": {"method": "r²SCAN", "program": "dft", "energy_above_hull_meV_per_atom": 43, "magnetic_order": "none"}, "notes_on_the_results": {"notes": ["The bands are r²SCAN's, corrected by a fit to HSE06's own levels at 41 k-points. Near the edges the fit misses a point that is left out of it by about 1 meV, on average.", "The bands have a gap of 3.49 eV, against a gap of 2.20 eV in r²SCAN with spin–orbit coupling.", "Within 0.3 eV of their top, the valence bands have maxima at the zone-boundary point k = (0.5, 0.5, −0.5) (one valley), at Γ (one valley, 0.06 eV lower), at the zone-boundary point k = (0.5, 0.5, −0.5) (one valley, 0.22 eV lower) and at the zone-boundary point k = (0.5, 0.5, 0) (one valley, 0.24 eV lower). Here k is in the reciprocal axes of the conventional cell. Valleys with a barrier of under 15 meV between them count as one."]}, "run_times": {"this_property": ["r²SCAN+SOC single point with band energies, 4 runs (20 atoms, 36 k-points): from 12 s (bands at 11 k-points) to 48 s (bands at 68 k-points) on 16 vCPUs (Intel Xeon), summing to 2.3 min.", "Gaussian-process model of a hybrid's correction to the bands, 3 runs: 1 s each on 4 vCPUs (AMD EPYC), summing to 3 s.", "HSE06+SOC single point with band energies, 4 runs (20 atoms, 24 k-points, light settings): from 1.7 min (bands at 9 k-points) to 2.8 min (bands at 6 k-points) on 32 vCPUs (Intel Xeon), summing to 8.0 min.", "BoltzTraP2, band interpolation and Boltzmann transport (20 atoms, 10 bands, 153 irreducible k-points): 4 s on 4 vCPUs (AMD EPYC).", "BoltzTraP2, band interpolation and search for valleys (20 atoms, 10 bands, 153 irreducible k-points): 1 s on 4 vCPUs (AMD EPYC).", "Together these used 4.9 vCPU-hours."]}}